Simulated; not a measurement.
{"formula": "VMoSb4", "space_group": "Cm", "property": "magnetic moments under pressure", "method": {"name": "r²SCAN, from cells of slightly less and more volume with the shape and atoms relaxed, at 0 K", "program": "dft", "known_error": "In our tests of r²SCAN on three strongly magnetic metals, the net moment's fall with pressure was within 12% of the measured one in two of them, but three times too small in YFe₂, and in 29 crystals whose d ln m/d ln V was 1 or more, another meta-GGA found no magnetic order in half, and typically differed by a factor of two in the rest."}, "notes": ["The values leave out spin–orbit coupling.", "The remaining notes are on the crystal's structure and ground state.", "r²SCAN can give a metal moments that are too large, or that the real one lacks, and can choose the wrong order."], "values": {"log_moment_slope_with_log_volume": 3.46, "hydrostatic_bulk_modulus_GPa": 91.7}, "structure": {"cell": {"a": 10.133, "b": 3.582, "c": 8.223, "beta": 120.46}, "sites": [["V", "2a", 0, 0, 0], ["Mo", "2a", 0.3086, 0, 0.3921], ["Sb", "2a", 0.0058, 0, 0.6617], ["Sb", "2a", 0.3063, 0, 0.7371], ["Sb", "2a", 0.5601, 0, 0.3028], ["Sb", "2a", 0.7511, 0, 0.0928]], "relaxed_in": "r²SCAN", "starting_structure": "a guess, made by putting other elements into another crystal's structure, and relaxing or resizing it with learned potentials"}, "ground_state": {"method": "r²SCAN", "program": "dft", "energy_above_hull_meV_per_atom": 35, "magnetic_order": "antiferromagnetic"}, "notes_on_the_results": {"notes": ["With 2% less and more volume (steps of 0.02 in ln V), and the shape and atoms relaxed, in the same magnetic order, the pressure changes by +1.93 and −1.74 GPa, which is a bulk modulus of 91.7 GPa. Each 1% of volume changes a by 0.31%, b by 0.36% and c by 0.36%, and the angles too.", "The integral of the spin density's size, which is 0.34 μB per atom, changes by −6.95% when squeezed and by +6.90% when stretched, so d ln m/d ln V is 3.46."]}, "run_times": {"this_property": ["r²SCAN relaxation in a fixed cell, 7 runs (12 atoms, 350 k-points, spin-polarised): from 52 s (3 steps) to 78 s (5 steps) on 16 vCPUs (AMD EPYC), summing to 7.5 min."]}}